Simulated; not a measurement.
{"formula": "Y2CuSn", "space_group": "P2_1/m", "property": "relaxed structure and formation energy", "method": {"name": "r²SCAN", "program": "dft", "known_error": "On alloys and other crystals with few anions or none in our tests, it missed measured formation enthalpies by 0.05 eV per atom and volumes by 1.5% on average. Its competing phases and elements may have used any of our builds. Put on one zero, their energies agreed within 0.13 meV per atom in nine of ten, but about one magnetic run in fifty ended in another state."}, "notes": ["A learned potential took the relaxation's first steps, and DFT finished it. No distortion of lower symmetry was looked for, except any that an order of spins or orbitals brings, so the crystal may be unstable against one.", "The values with spin–orbit coupling rest on a further run, with no atom moved and the spins started along c. All the others leave it out.", "The hull is built from a list of measured and predicted phases of these elements, in the same method. Most of those were relaxed by a learned potential and then loosely by DFT, which in a few left the potential's cell as it was.", "In our tests the cohesive energies of 22 transition metals missed by 0.4 eV per atom on average, and a compound carries its elements' errors in proportion.", "The states at the Fermi level are averaged over about 0.1 eV.", "A label such as Y1 counts that element's sites, in the structure's order.", "The formation energy is relative to hcp Y (ferromagnetic in r²SCAN, unlike the real metal; the moments lower that metal by about 40 meV per Y atom), fcc Cu and grey Sn.", "r²SCAN puts grey tin, the reference for Sn, about 0.1 eV per atom too far below white tin, the metal (against the real difference in Mehl et al., arXiv:2010.07168). So a metal's formation energy can be about 0.1 eV too high for each Sn atom, as our fit to measured intermetallics also finds, with a wide scatter. That changes its energy above the hull only where elemental Sn is a competing phase.", "r²SCAN can give a metal moments that are too large, or that the real one lacks, and can choose the wrong order."], "structure": {"cell": {"a": 6.11, "b": 4.322, "c": 7.955, "beta": 109.47}, "sites": [["Y", "2e", 0.2028, 0.25, 0.4423], ["Y", "2e", 0.205, 0.25, 0.9065], ["Cu", "2e", 0.6421, 0.25, 0.2852], ["Sn", "2e", 0.652, 0.25, 0.7896]], "relaxed_in": "r²SCAN", "before_relaxation": {"source": "a calculated one from the Alexandria database", "space_group": "P2_1/m", "cell": {"a": 6.099, "b": 4.361, "c": 8.019, "beta": 110.2}, "sites": [["Y", "2e", 0.202, 0.25, 0.4411], ["Y", "2e", 0.2133, 0.25, 0.9095], ["Cu", "2e", 0.6464, 0.25, 0.2895], ["Sn", "2e", 0.6601, 0.25, 0.7883]]}}, "values": {"formation_energy_eV_per_atom": -0.576, "energy_above_hull_meV_per_atom": 75, "cohesive_energy_eV_per_atom": 4.42, "band_gap_eV": 0.0, "states_at_fermi_level_per_eV_per_atom": 0.45, "unenhanced_sommerfeld_coefficient_mJ_per_K2_per_mol_of_atoms": 1.07, "density_g_per_cm3": 6.04, "volume_Å3_per_atom": 24.76, "magnetic_order": "ferromagnetic", "kind_of_order_is_decided_in_this_method": true, "net_moment_μB_per_formula_unit": 0.88, "formation_energy_with_spin_orbit_eV_per_atom": -0.577, "band_gap_with_spin_orbit_eV": 0.0, "states_at_fermi_level_with_spin_orbit_per_eV_per_atom": 0.46, "dimensions_of_bonding": 3, "is_polar": false, "nearest_neighbours_Å": {"Cu–Sn": 2.75, "Y–Cu": 2.97}, "neighbours": {"Y1": "4 Cu (2 at 2.98, 1 at 3.23 and 1 at 3.32 Å), 3 Sn (2 at 3.15 and 1 at 3.18 Å) and 5 Y (2 at 3.63, 1 at 3.69 and 2 at 3.74 Å)", "Y2": "3 Cu (2 at 2.97 and 1 at 3.29 Å), 4 Sn (2 at 3.14, 1 at 3.17 and 1 at 3.19 Å) and 3 Y (1 at 3.69 and 2 at 3.74 Å)", "Cu": "2 Sn at 2.75 Å and 7 Y at 2.97 to 3.32 Å", "Sn": "2 Cu at 2.75 Å (104° apart) and 7 Y at 3.14 to 3.19 Å"}, "lowest_mixture_of_other_formulas": [{"formula": "Y5Sn3", "space_group": "P6_3/mcm", "share_of_atoms": 0.667, "formation_energy_eV_per_atom": -0.866, "structure_is_from": "the Materials Project"}, {"formula": "YCu2", "space_group": "Imma", "share_of_atoms": 0.167, "formation_energy_eV_per_atom": -0.244, "structure_is_from": "the Materials Project"}, {"formula": "YCu5", "space_group": "P6/mmm", "share_of_atoms": 0.167, "formation_energy_eV_per_atom": -0.194, "structure_is_from": "the Materials Project"}], "energy_above_that_mixture_meV_per_atom": 75}, "notes_on_the_results": {"notes": ["Another structure of this formula, one built by analogy with a form of Pm₂CuSn, in space group Fm-3m, lies 103 meV per atom above the crystal."]}, "run_times": {"relaxation_and_ground_state": ["The learned potential PET-MAD, first guess at the structure, which DFT may not use (8 atoms): 12 s on 4 vCPUs (Intel Xeon).", "r²SCAN single point, 6 runs (8 atoms): from 9 s (168 k-points, light settings) to 85 s (168 k-points, spin-polarised, light settings) on 4 vCPUs (AMD EPYC), summing to 2.5 min.", "r²SCAN single point, 15 runs (spin-polarised): from 7 s (8 atoms, 200 k-points, light settings) to 2.0 min (32 atoms, 48 k-points, light settings) on 16 vCPUs, summing to 9.3 min.", "r²SCAN relaxation, 2 runs (spin-polarised): 26 s (8 atoms, 200 k-points, 6 steps) and 46 s (16 atoms, 100 k-points, 5 steps) on 16 vCPUs.", "r²SCAN single point with band energies (8 atoms, 480 k-points, bands at 324 k-points, spin-polarised): 50 s on 16 vCPUs (Intel Xeon).", "r²SCAN single point with density of states (8 atoms, 96 k-points, 768-point k-mesh for the density of states, spin-polarised): 23 s on 16 vCPUs (Intel Xeon).", "r²SCAN+SOC single point with density of states (8 atoms, 96 k-points, 768-point k-mesh for the density of states): 88 s on 16 vCPUs (Intel Xeon).", "Together these used 3.7 vCPU-hours."]}}